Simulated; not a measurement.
{"property": "capture of carriers at a defect's level", "host": "monoclinic HfO₂", "formula": "HfO2", "space_group": "P2_1/c", "defect": "Sc on a site of Hf", "symbol": "Sc_Hf", "level": "(+1/0)", "series": ["Capture at the levels of Sc_Hf in monoclinic HfO₂", "Capture at the (+1/0) level of Sc_Hf in monoclinic HfO₂, alone and with a neighbouring defect", "Capture at the (+1/0) level of defects on a site of Hf in monoclinic HfO₂", "Capture at the (+1/0) level of Sc on a cation's site, in several hosts"], "method": "Every value is calculated by DFT, and not measured, in our plane-wave PAW DFT code. Each is under its method's name: the screened hybrid HSE06; DD-r²SCAN, which is r²SCAN with a share of 1/ε∞ = 0.22 of unscreened exact exchange; the middle-range hybrid HISS; or plain r²SCAN, whose gap is too narrow. The cell has 144 sites, on r²SCAN's lattice, with one mean-value k-point and smooth cutoffs centred on 510 eV (HSE06 and HISS) and 540 eV (DD-r²SCAN and r²SCAN). Each charge's start came from a search of many sites, shapes and spins in r²SCAN and HSE06, on an earlier build. HSE06 relaxed those starts. To find two states that a downhill path joins, one charge's structure is then given the other charge and relaxed. Each method relaxed both states at those spins, and followed each along the line through the minima, with closed shells kept unpolarised. Lower electronic states were searched for at both minima's structures, and not at the other points. The points take a looser SCF tolerance than the default, which moved a test's energy by under 0.2 meV. Where the carrier leaves its orbital on the defect, the difference of the two curves is extended as a straight line. Levels have Kumagai and Oba's correction (Phys. Rev. B 89, 195205), and count from that method's own band edges. The ions beyond the cell are added, as a second vibration that a point charge displaces, to the relaxation energies, Huang–Rhys factors, light, barriers and cross-sections. Cross-sections follow Alkauskas, Yan and Van de Walle (Phys. Rev. B 90, 075202), on each method's anharmonic curves. All take HSE06's electron–phonon coupling with the bands within 26 meV of the edge, uncorrected for the cell's charge, and a point charge's Sommerfeld factor at HSE06's harmonic mean mass. That analysis is by our own code. There is no spin–orbit coupling, dispersion term, vibrational entropy or narrowing of the gap by vibrations.", "lab_check": {"result": "This kind missed most of the marks that were set before it was compared with measurements. Only its levels passed. The figures are HSE06's, mostly for Si, Ge and GaN, and no gate oxide or silicon nitride was checked.", "levels": "Passed in HSE06 and DD-r²SCAN, and missed in the other two. 55 of 57 were found, and missed by 0.13 eV on average (10% of the gap), and by up to 0.67. DD-r²SCAN's missed by 0.13, HISS's by 0.18 and r²SCAN's by 0.28. Differences within a host missed by 0.14 eV, which is 90% of their mean size, though those over 0.2 eV had the right sign in 93% of pairs. The only three in oxides (Ga₂O₃ and ZnO) were all about 0.4 eV too shallow (34 to 71% of their depth). HSE06's gaps of GaN and AlN are 8% too narrow, and the other hybrids' 5 to 16% too wide. Oxides' gaps may be further off.", "relaxation_energies": "Missed. 20 were too large by 0.17 eV on average (53% of the measured mean), as an offset and not a factor, and the other hybrids' were larger still. In GaN about 0.07 eV of that comes from how the measured ones are defined. Changes within a host were good to 28%, and those over 0.1 eV had the right sign in 96% of pairs. Ten phonon energies were 37% too low, largely as they leave out the ions beyond the cell.", "light": "Missed. All 16 energies were too low, by 0.45 eV on average (17%; DD-r²SCAN's missed by 12% and HISS's by 11%) and by up to 1.3 in ZnO, though changes over 0.2 eV within a host all had the right sign. Ten widths in GaN were within 11% on average, but their order was unreliable.", "cross_sections": "Missed badly. 30 of 44 got a value. The 16 that release under three times their relaxation energy were off by a median factor of 10, and by up to 10⁵. The other 14 were off by a median factor of about 6,000, and by up to 10¹⁰ or more, nearly all too low, as were all 7 at attractive centres.", "barriers": "Missed. The cross-sections' own had a value for only 11, which missed by 0.02 eV on average, or as much as their size. Of the 16 classical barriers on the curves, 8 were under 0.1 eV, and the rest were 0.12 to 2.3 eV. So a high barrier or a small cross-section here doesn't show that the real capture is slow."}, "known_error": "A random sample, of 69 levels of 25 defects, was repeated in HSE06 in a cell about twice as large, at one k-point. In gaps over 2 eV the levels moved by 0.3% of the gap on average, the relaxation energies by 1.5% of their mean and the barriers by 5% of theirs. In narrower gaps those were 1.3%, 7% and 27%, the last mostly in a few cases. Cross-sections typically moved under twofold, but at worst by over 10⁵ (in Ge). By the later, fuller set of those repeats, about one in nine distances between the minima, and one in seven Huang–Rhys factors, moved by 10% or more. Searching 26 crossings in all coordinates changed their barriers by about 20% of their mean, and lowered 5 by over 0.1 eV. In a small cell, VASP's HSE06 repeated 172 sums of the two relaxation energies to 0.3% of their mean in the wider gaps, and to 0.5% in the narrower. In one more it ended in another electronic state, and was 55% higher. A barrier that rests on an extended curve is rough. Searching 61 defects again, with three times the random moves, found a lower state at 7 of their 183 stable charges (4%).", "definitions": "Q is the mass-weighted distance along the straight line from the higher charge's minimum (x = 0) to the lower's (x = 1). A charge's relaxation energy is its energy at the other's structure above its own minimum. Its phonon energy is from the cell's curvature along Q about that minimum, and its Huang–Rhys factor counts the phonons in its relaxation. A barrier on the curves is the least classical energy at which the two states meet, with the carrier at its band's edge. Tunnelling or a crossing off the line can make a real activation energy far lower, and a repulsive centre's field adds to it. Marcus's is (released − λ)²/4λ, for the mean relaxation energy λ, where the two are within twofold. A capture is inverted if it releases more than the final charge's relaxation energy. Light's energies are vertical ones, between the level and that band's edge. They're given where they lie in the gap and both charges keep the carrier on the defect, and don't show that it glows. A width is at half height, for a Gaussian. It takes one vibration along the line for all those in the cell, and so is narrower than they would give wherever soft and stiff ones both take part. A cross-section is for direct capture by many phonons alone, into one final structure, and is the coefficient over √(3kT/m), with the density-of-states mass. It leaves out capture through excited or hydrogen-like states, other vibrations, Auger capture and light, so a real one can be far larger. The carrier is taken to be in its band, though many oxides trap holes by themselves. A host's atom between the sites, with an empty site beside it, has sometimes just swung aside by about 1 Å, with its bonds whole. A small v is a vacancy.", "notes_with_values_in_HSE06_unless_they_name_another_method": ["In this host HSE06 traps a hole with no defect, about 0.11 eV from its band's edge. So a defect binds one only by as much as its level is deeper than that.", "Some of these results are doubtful; see the notes after them."], "band_gap_eV": {"HSE06": 5.72, "DD-r²SCAN": 6.58, "HISS": 6.58, "r²SCAN": 4.59}, "level_above_valence_band_eV": {"HSE06": 0.29, "DD-r²SCAN": 0.76, "HISS": 0.8}, "distance_between_the_minima_u½Å": {"HSE06": 3.08, "DD-r²SCAN": 3.12, "HISS": 3.17}, "longest_move_of_an_atom_Å": {"HSE06": 0.2, "DD-r²SCAN": 0.19, "HISS": 0.17}, "part_of_each_relaxation_energy_from_ions_beyond_the_cell_eV": 0.28, "states": [{"charge": 1, "net_spin_μB": 2, "structure_in_HSE06": "One Sc lies on a 7-fold site of Hf, with 7 O at 2.10 to 2.21 Å.", "relaxation_is_a_rough_one_from_an_extended_curve_in": "HSE06, DD-r²SCAN and HISS", "relaxation_energy_eV": {"HSE06": 1.06, "DD-r²SCAN": 1.13, "HISS": 1.38}, "phonon_energy_meV": {"HSE06": 28, "DD-r²SCAN": 29, "HISS": 31}, "Huang_Rhys_factor": {"HSE06": 32.0, "DD-r²SCAN": 32.0, "HISS": 39.0}}, {"charge": 0, "net_spin_μB": 1, "structure_in_HSE06": "One Sc lies on a 7-fold site of Hf, with 7 O at 2.05 to 2.33 Å.", "relaxation_energy_eV": {"HSE06": 1.16, "DD-r²SCAN": 1.31, "HISS": 1.46}, "phonon_energy_meV": {"HSE06": 30, "DD-r²SCAN": 31, "HISS": 33}, "Huang_Rhys_factor": {"HSE06": 32.0, "DD-r²SCAN": 36.0, "HISS": 40.0}}], "electron_capture": {"reaction": "Sc_Hf(+1) + e⁻ → Sc_Hf(0)", "centre": "attractive", "energy_released_eV": {"HSE06": 5.43, "DD-r²SCAN": 5.82, "HISS": 5.78}, "barrier_rests_on_an_extended_curve_in": "HSE06, DD-r²SCAN and HISS", "barrier_on_the_curves_eV": {"HSE06": "over 2.5", "DD-r²SCAN": "over 2.5", "HISS": "over 2.5"}, "Marcus's_barrier_eV": {"HSE06": "over 2.5", "DD-r²SCAN": "over 2.5", "HISS": "over 2.5"}, "emitted_light_eV": {"HSE06": 4.28, "DD-r²SCAN": 4.51, "HISS": 4.32}, "its_width_at_0_K_eV": {"HSE06": 0.46, "HISS": 0.55}, "doubts_on_the_cross_section": "In HSE06 the capture releases over three times its relaxation energy, where one vibration gives far too little, and other routes usually take over. The coupling along the line is very weak, as it is where symmetry forbids it, so other vibrations, or a band just past the edge, may carry the capture. An attractive centre often captures much faster through its hydrogen-like states.", "direct_multiphonon_cross_section_at_300_K_cm²": {"HSE06": "under 1e-24", "DD-r²SCAN": "under 1e-24", "HISS": "under 1e-24"}, "in_HSE06": {"coupling_eV_per_u½Å": 0.002, "coupling_taken_at": "Sc_Hf(+1)", "Sommerfeld_factor_at_300_K": 10.0}}, "hole_capture": {"reaction": "Sc_Hf(0) + h⁺ → Sc_Hf(+1)", "centre": "neutral", "energy_released_eV": {"HSE06": 0.29, "DD-r²SCAN": 0.76, "HISS": 0.8}, "barrier_rests_on_an_extended_curve_in": "HSE06, DD-r²SCAN and HISS", "barrier_on_the_curves_eV": {"DD-r²SCAN": 0.04, "HISS": 0.07}, "Marcus's_barrier_eV": {"HSE06": 0.15, "DD-r²SCAN": 0.04, "HISS": 0.07}, "absorbed_light_that_frees_the_carrier_eV": {"HSE06": 1.44, "DD-r²SCAN": 2.07, "HISS": 2.25}, "direct_multiphonon_cross_section_at_300_K_cm²": {"HSE06": 8.1e-17, "DD-r²SCAN": 8.6e-15, "HISS": 2.4e-15}, "its_range_among_the_hybrids_in_decades": 2.0, "in_HSE06": {"coupling_eV_per_u½Å": 0.03, "coupling_taken_at": "Sc_Hf(+1)", "Sommerfeld_factor_at_300_K": 1.0, "coefficient_at_300_K_cm³_per_s": 5.4e-10, "cross_section_cm²": {"150 K": 6.4e-18, "450 K": 2.6e-16}, "its_activation_energy_near_300_K_eV": 0.09}}, "agreement_between_methods": {"the_level_lies": {"in the gap's lower half": "HSE06, DD-r²SCAN and HISS"}, "the_lower_barrier_on_the_curves_is": {"the hole's": "HSE06, DD-r²SCAN and HISS"}, "the_electron's_capture_is": {"inverted": "HSE06, DD-r²SCAN and HISS"}, "the_hole's_capture_is": {"not inverted": "HSE06, DD-r²SCAN and HISS"}, "range_of_λ_among_the_hybrids_as_percent_of_its_mean": 25}, "atoms_in_HSE06": {"orbital_that_takes_the_carrier": "By Löwdin's projections at x = 0.5 and one k-point, which can make like atoms differ, it has 51% on O5 (mostly p), 9% on O6 (mostly p), 8% on O8 (mostly p) and 6% on O11 (mostly p), and 4% on the half of the atoms that is furthest from the defect.", "bonds_and_near_distances_that_change_most_Å_from_+1_to_0": ["Hf2–O5 2.165 → 2.024", "O12–Hf2 2.130 → 2.258", "O7–Sc1 2.206 → 2.326", "O5–Hf1 2.228 → 2.109", "O5–Sc1 2.151 → 2.046", "O1–Sc1 2.099 → 2.184"], "columns": "atom | place at x = 0, in Å from the defect's middle | move to x = 1, in Å | moments at x = 0 and 1, in μB | Bader charges likewise", "nearest_atoms": ["Sc1 | 0.00 0.00 0.00 | -0.13 -0.07 -0.04 | 0.01 0.00 | 2.17 2.18", "O1 | 1.44 1.18 -0.98 | -0.03 -0.02 0.00 | 0.00 0.00 | -1.40 -1.41", "O2 | 0.51 -1.45 1.45 | -0.02 -0.01 0.00 | 0.00 0.00 | -1.40 -1.41", "O3 | 0.92 -1.51 -1.18 | 0.00 -0.02 -0.01 | 0.01 0.00 | -1.39 -1.40", "O4 | -0.99 0.81 -1.72 | 0.04 -0.08 -0.12 | 0.09 0.03 | -1.32 -1.34", "O5 | -1.81 -1.13 -0.28 | -0.12 0.12 0.04 | 0.77 0.03 | -0.85 -1.34", "O6 | -1.52 1.33 0.81 | 0.08 0.17 -0.06 | 0.76 0.77 | -0.87 -0.85", "O7 | 0.93 1.12 1.66 | -0.02 -0.01 0.02 | 0.00 0.00 | -1.41 -1.41", "Hf1 | -2.67 -0.33 -2.17 | 0.03 -0.05 0.05 | 0.00 0.00 | 2.77 2.77", "O8 | -1.46 -1.84 -2.80 | -0.01 -0.04 -0.06 | 0.07 0.00 | -1.33 -1.36", "O9 | -2.33 -1.85 2.29 | -0.02 -0.05 0.07 | 0.03 0.00 | -1.34 -1.36", "O10 | -1.80 0.72 3.29 | 0.01 -0.02 0.01 | 0.09 0.05 | -1.31 -1.34", "O11 | -1.38 -3.62 0.72 | 0.02 -0.01 0.02 | 0.04 0.00 | -1.34 -1.36", "Hf2 | -3.16 -2.63 0.50 | 0.08 0.10 -0.04 | 0.01 0.00 | 2.77 2.77", "O12 | -4.18 -4.09 1.67 | 0.00 0.00 -0.01 | 0.00 0.00 | -1.41 -1.41"]}, "curves_in_HSE06": {"columns": "x | Q in u½Å | the cell's energy in eV above its own minimum, of Sc_Hf(+1) | of Sc_Hf(0). Brackets mark a point that the curve leaves out, as one charge's electrons are changing their state there or before it, and a dash one that wasn't obtained.", "points": ["-1.64 | -5.06 | 2.602 | –", "-1.21 | -3.74 | 1.404 | –", "-0.81 | -2.48 | 0.608 | (2.308)", "-0.41 | -1.27 | 0.156 | 1.491", "0.00 | 0.00 | 0.000 | 0.872", "0.25 | 0.77 | 0.053 | 0.531", "0.50 | 1.54 | 0.197 | 0.246", "0.75 | 2.31 | (0.359) | 0.063", "1.00 | 3.08 | (0.333) | 0.000", "1.37 | 4.23 | (0.459) | 0.147", "1.75 | 5.40 | (0.890) | 0.607", "2.14 | 6.58 | (1.657) | 1.405", "2.54 | 7.81 | (2.821) | 2.604"]}, "host_crystal": {"primitive_cell_Å": ["5.1136 0.0000 -0.0068", "0.0000 5.1816 0.0000", "-0.8647 0.0000 5.2237"], "supercell_matrix": [[-1, 2, -1], [1, 2, 1], [2, -1, -1]], "nearest_image_Å": 12.4, "means_over_directions_in_r²SCAN": {"optical_permittivity": 4.55, "static_permittivity": 17.6, "mean_longitudinal_optical_phonon_meV": 83}, "masses_of_one_band_and_valley_in_HSE06": {"electron": {"density_of_states": 1.6, "harmonic_mean": 1.3}, "hole": {"density_of_states": 3.1, "harmonic_mean": 2.7}}}, "notes_on_the_results": {"notes_with_values_in_HSE06_unless_they_name_another_method": ["The search for starts, in HSE06 or r²SCAN, met a state well under its own lowest Sc_Hf(+1), at this charge or another, in which the host had rearranged further or another defect had formed. That state wasn't taken as a start.", "The search for starts, in HSE06 or r²SCAN, met a state well under its own lowest Sc_Hf(0), at this charge or another, in which the host had rearranged further or another defect had formed. That state wasn't taken as a start.", "In HSE06 the carrier moves to other atoms on the way to the conduction band, and the curves follow it. Its first orbital might give a lower barrier.", "In DD-r²SCAN the carrier changes its orbital on the defect between the minima. The curves keep to one orbital, so barriers beyond that change are less sure.", "In r²SCAN a carrier spread over the cell on relaxing, so there are no values.", "With no defect, this host traps two holes in HSE06 as an O–O bond, and this level is little deeper than that, if at all. "]}, "run_times": ["HSE06 relaxation and search for lower electronic states in our DFT code, 3 runs (144 atoms): 47 to 52 s each on one H100.", "HSE06 in our DFT code: both charges' relaxations, the points of both curves, and the searches for lower electronic states (144 atoms): 340 s on one H100.", "HSE06 relaxation of the perfect supercell, and band edges in the primitive cell, in our DFT code (144 atoms): 19 s on one H200.", "HSE06 electron–phonon couplings with the band edges in our DFT code (144 atoms): 147 s on one H100.", "DD-r²SCAN in our DFT code: both charges' relaxations, the points of both curves, and the searches for lower electronic states (144 atoms): 522 s on one H100.", "DD-r²SCAN relaxation of the perfect supercell, and band edges in the primitive cell, in our DFT code (144 atoms): 17 s on one H200.", "HISS in our DFT code: both charges' relaxations, the points of both curves, and the searches for lower electronic states (144 atoms): 519 s on one H100.", "HISS relaxation of the perfect supercell, and band edges in the primitive cell, in our DFT code (144 atoms): 49 s on one H200.", "r²SCAN in our DFT code: both charges' relaxations, the points of both curves, and the searches for lower electronic states (144 atoms): 2,115 s on 32 vCPUs (AMD EPYC 9755).", "r²SCAN relaxation of the perfect supercell, and band edges in the primitive cell, in our DFT code (144 atoms): 20 s on 32 vCPUs (AMD EPYC)."]}